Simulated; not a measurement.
{"formula": "NdRuSi2", "space_group": "P2_1/m", "property": "electron–phonon coupling and superconductivity", "method": {"name": "Harmonic phonons and their coupling to the electrons by linear response in r²SCAN, without spin–orbit coupling, and then the isotropic Eliashberg equations, with an assumed μ* of 0.13, the conventional value (arXiv:cond-mat/9604124), which we take at the phonons' root mean square energy", "program": "our DFT code", "known_error": "In our tests on 39 superconductors it gave 0.3 to 5.5 times the measured transition temperature, and typically 1.3 times, on 20 its λ was typically 1.5 times the value inferred from experiment, and a few metals that hardly superconduct, or don't, got transitions of up to 12 K, but no crystal in those tests has 4f moments."}, "notes": ["The mesh of phonons stands for a supercell 12 Å wide. The electrons' smearing of 0.4 eV, with which the phonons were calculated, can hide a weak charge-density wave. For the sums over the Fermi surface, the phonons and their coupling were interpolated onto a much denser mesh.", "The 4f moments of Nd, which would break the pairs and could remove any transition, are left out.", "Our own script gets the gap at 0 K, which is Δ and not 2Δ, from the isotropic transition by Mitrović's fit, the coherence length from that gap, and the penetration depth from λ and the plasma energy, as means over directions for a crystal without defects.", "The remaining notes are on the crystal's structure and ground state.", "Nd is calculated as trivalent, with its 4f electrons held in the core, so their moment and levels are left out. Its PAW file is pslibrary's, regenerated with an added f projector that was set by agreement with VASP."], "caution": "Some of these results are doubtful; see the notes after them.", "values": {"electron_phonon_coupling_lambda": 0.48, "lambda_by_the_element_that_moves": {"Nd": 0.17, "Ru": 0.13, "Si": 0.18}, "three_lowest_branches_share_of_lambda_percent": 25, "most_strongly_coupled_share_of_the_zone_that_gives_half_of_lambda_percent": 35, "superconducting_temperature_without_4f_moments_K": 1.1, "superconducting_temperature_at_other_mu_star_without_4f_moments_K": {"0.10": 2.0, "0.16": 0.54}, "superconducting_temperature_anisotropic_without_4f_moments_K": 1.4, "superconducting_temperature_by_mcmillans_formula_without_4f_moments_K": 1.3, "superconducting_temperature_by_allen_and_dynes_formula_without_4f_moments_K": 1.4, "superconducting_gap_without_4f_moments_meV": 0.17, "gap_spread_without_4f_moments_percent": 66, "london_penetration_depth_without_4f_moments_nm": 65, "coherence_length_without_4f_moments_nm": 410, "sommerfeld_coefficient_with_phonon_enhancement_mJ_per_K2_per_mol_of_formula_units": 5.8, "states_of_both_spins_at_fermi_level_per_eV_per_atom": 0.42, "plasma_energy_eV": 3.7, "root_mean_square_fermi_speed_1e6_m_per_s": 0.48, "coupling_weighted_logarithmic_mean_phonon_energy_meV": 19, "coupling_weighted_root_mean_square_phonon_energy_meV": 25, "lambda_times_mean_square_phonon_energy_meV2": 310, "phonon_energy_below_which_half_of_lambda_lies_meV": 17, "highest_phonon_energy_meV": 58}, "structure": {"cell": {"a": 4.474, "b": 4.083, "c": 8.28, "beta": 102.24}, "sites": [["Nd", "2e", 0.0895, 0.25, 0.2016], ["Ru", "2e", 0.3812, 0.25, 0.6121], ["Si", "2e", 0.4628, 0.25, 0.9076], ["Si", "2e", 0.8317, 0.25, 0.5069]], "relaxed_in": "r²SCAN", "starting_structure": "a measured one from the Crystallography Open Database"}, "ground_state": {"method": "r²SCAN", "program": "our DFT code", "energy_above_hull_meV_per_atom": 0, "magnetic_order_without_4f_moments": "none"}, "notes_on_the_results": {"notes": ["The density of states is averaged over much less than 0.1 eV, and a mean over that range differs from it.", "The anisotropic transition temperature is from equations that let the gap vary over the Fermi surface, and follow the density of states away from the Fermi level. At a quarter of that temperature, the middle 90% of the states at the Fermi level have gaps of 0.12 to 0.26 meV, a spread of 66% of their mean.", "With an eighth of the points on the mesh for the Fermi surface, λ comes out within 1%, and the transition within 0.1 K. The full mesh's density of states is within 3% of the converged one. The phonons' own mesh wasn't refined. At q = (0, 0, 0.5), q = (0, 0.5, 0.5), q = (0.5, 0, 0), q = (0.5, 0, −0.5), q = (0.5, 0.5, 0) and q = (0.5, 0.5, −0.5) in the reciprocal axes of the cell that is given, where a distortion would double the primitive cell, the phonons are merely interpolated, so an instability there could be missed.", "The remaining notes are on the crystal's structure and ground state.", "Learned potentials relaxed some other structures of this formula and put them higher, and DFT didn't calculate them, so one may still be lower."]}, "run_times": {"this_property": ["Our DFT code, r²SCAN single point (8 atoms, 60 k-points): 9 s on 4 vCPUs (Intel Xeon).", "Our DFT code, r²SCAN single point (8 atoms, 600 k-points): 6 s on 16 vCPUs (AMD EPYC).", "Our DFT code, r²SCAN relaxation (8 atoms, 270 k-points, 3 steps): 8 s on 16 vCPUs (Intel Xeon).", "Our DFT code, r²SCAN DFPT electron–phonon coupling with its ground state, Boltzmann resistivity and Eliashberg equations (8 atoms, 324 k-points, 12-point q-mesh, 6,144-point fine k- and q-mesh): 28 min on 60 vCPUs (Intel Xeon).", "Together these used 28 vCPU-hours."]}}